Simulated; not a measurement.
{"formula": "FeP3O9", "space_group": "P-1", "property": "Bader charges", "method": {"name": "r²SCAN+U (U = 2.5 eV on Fe), with Bader's analysis of the density", "program": "our DFT code", "known_error": "In our tests on over 100 crystals, our DFT code's and VASP's mean charges of an element differed by 0.01 e in the median, and by about 0.3 e at most, in perchlorates, where our DFT code's match a calculation with all the electrons."}, "notes": ["Sites are numbered by element in the order of the structure's list, and are given only where an element's atoms differ by 0.05 e or more.", "A Bader charge is not an oxidation state: in a salt it's usually smaller, and in an alloy it also counts how the atoms share the space.", "Our own script averages the atoms' charges, and gives any maximum of the density on a bond between two like atoms of a non-metal or metalloid to those atoms.", "The remaining notes are on the crystal's structure and ground state.", "In our tests on oxides, the gap in r²SCAN with a U missed measured ones by 0.5 eV on average, and was about as often too wide as too narrow.", "r²SCAN+U can choose the wrong magnetic order, or give one to a crystal that really has none."], "caution": "The crystal's structure or ground state is in some doubt; see the notes after the results.", "structure": {"cell": {"a": 6.937, "b": 7.293, "c": 6.508, "alpha": 86.78, "beta": 90.64, "gamma": 74.24}, "sites": [["Fe", "2i", 0.0992, 0.1376, 0.1472], ["P", "2i", 0.0175, 0.2277, 0.6478], ["P", "2i", 0.2416, 0.4526, 0.8706], ["P", "2i", 0.4029, 0.7596, 0.3349], ["O", "2i", 0.0628, 0.0806, 0.8306], ["O", "2i", 0.088, 0.1533, 0.4463], ["O", "2i", 0.1114, 0.3965, 0.6907], ["O", "2i", 0.2131, 0.6693, 0.3643], ["O", "2i", 0.1638, 0.6622, 0.8904], ["O", "2i", 0.2373, 0.325, 0.058], ["O", "2i", 0.3344, 0.9258, 0.1767], ["O", "2i", 0.4965, 0.7767, 0.5308], ["O", "2i", 0.4593, 0.4132, 0.7898]], "relaxed_in": "r²SCAN+U (U = 2.5 eV on Fe)", "starting_structure": "a calculated one from the Materials Project"}, "values": {"mean_charges_e": {"Fe": 2.08, "P": 3.88, "O": -1.52}, "charges_of_unlike_sites_e": {"P1": 3.9, "P2": 3.9, "P3": 3.83, "O1": -1.51, "O2": -1.5, "O3": -1.6, "O4": -1.59, "O5": -1.5, "O6": -1.48, "O7": -1.46, "O8": -1.48, "O9": -1.59}, "mean_basin_volumes_Å3": {"Fe": 7.6, "P": 2.9, "O": 15.5}}, "ground_state": {"method": "r²SCAN+U", "program": "our DFT code", "energy_above_hull_meV_per_atom": 59, "magnetic_order": "antiferromagnetic"}, "notes_on_the_results": {"notes": ["The remaining notes are on the crystal's structure and ground state.", "The crystal's relaxation moved far from the starting structure.", "The crystal lies 59 meV per atom above another structure of this formula, a measured one (COD 1520966) in space group Cc."]}, "run_times": {"this_property": ["Our DFT code, r²SCAN+U single point with Bader charges (52 atoms, 72 k-points, spin-polarised): 2.0 min on 16 vCPUs (Intel Xeon)."]}}